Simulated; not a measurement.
{"capacitor": "A film of wurtzite AlN (0001), 8 cation planes thick, at the polar bulk's lattice, between Ag(001) electrodes", "model": "It's a periodic stack at 0 K, which starts as one domain with abrupt, coherent interfaces, though the search may move their outermost anions. One slab of the electrode joins the film's top to the next image's bottom, which shorts the capacitor. The cell's area is 58.3 Å², each plane has 7 of the film's cations, and the electrodes are strained onto it. Unless a change is named, the film starts stoichiometric, in whole bilayers. Polarisation is counted from the flat, layered form's, so it points to the metal-polar face.", "method": "Plane-wave PAW DFT in VASP 6.6.1 at 520 eV, with 3 irreducible k-points, Gaussian smearing of 0.15 eV and no spin. For each face the learned potential PET-MAD proposed structures, from a basin-hopping search of the registry and the outermost atoms' places, at one orientation of the electrode. Where it found several low ones, they were ranked by three DFT steps each, in a film of 6 cation planes whose middle was held as in the bulk. The whole stack's atoms and its third cell vector were then relaxed in r²SCAN+rVV10, with PET-MAD proposing the steps. Every other method is a single point on that structure. A barrier is the distance from the Fermi level to the film's band edge, extrapolated to its outermost cations along the straight line of the electrostatic potential at its middle's atoms, whose slope is the field. In a polar (001) fluorite that line is fitted with a tail from each face, which falls to 31% a plane, so its field is the one that the middle would have without the faces' distortions. r²SCAN+rVV10's edges are those of a crystal that repeats the film's middle, on a Γ-centred mesh and without spin–orbit coupling. Each other method's edges are those, moved by its difference from r²SCAN+rVV10 in the bulk. r²SCAN+rVV10, PBEsol, LDA and RPBE, whose gaps are too small, are each self-consistent in the whole stack, as is TASK, whose gap is wider. The values with HSE06's edges keep r²SCAN+rVV10's potential and Fermi level in the stack. The polarisation is the Berry phase of the crystal that repeats the middle, and the displacement field adds the electrons' response to the film's field, by PBEsol's optical permittivity. A layer's offset is null where it lacks a fifth or more of the bulk's anions. A contact is a pair within 1.2 times the sum of its covalent radii, and isn't a bond where anions lie between two metals.", "known_errors": "These ideal interfaces miss our marks against measured ones, which are rough, oxidised and full of defects. Our 52 barriers with HSE06's edges are a mean of 0.6 eV (28%) off, counting three that we couldn't calculate as wholly wrong, and their changes between electrodes 0.47 eV (94%), with 71% of signs right. In GaN the Fermi level always came out too near the valence band, by up to 1.2 eV. In our own tests, HSE06 in the whole stack differed from its edges alone by a mean of 0.15 eV, and by up to 0.7 (25%). An electrode twice as thick moved two stacks' barriers by up to 0.07 eV (3%), and Quantum ESPRESSO matched VASP's PBEsol barriers to a mean of 0.01 eV (under 1%). The barriers' changes on switching also miss our mark. Eight are a mean of 0.7 eV (130%) from measured ones, which is worse than guessing no change. SrRuO₃'s screening length on BaTiO₃ is 2.1 and 3.4 times two measured ones. An electrode twice as thick moved two stacks' changes by 0.05 eV (14 and 10%). Faces of nearly the same energy can have very different barriers, and the search can miss a lower one. Between HfO₂, Hf₀.₅Zr₀.₅O₂ and ZrO₂ on one electrode, beyond the usual shift between those films, 30% of the barriers differed by over 0.25 eV (14% of their mean), and the worst by 2.5 eV, which can reverse the change on switching. So such a difference may come from the face that was found, and not from the film or electrode.", "numerical_checks": "The relaxation took 10 DFT points, and left a largest force of 0.016 eV/Å. A single point with spin ended with no moment over 0.05 µB. A finer k-mesh moves PBEsol's barriers by up to 0.075 eV (1.8% of its gap), and the voltage across the film from -1.370 to -1.401 V (by 2%).", "doubts": ["The electrode is strained by up to 7.0%.", "Some of these results are doubtful; see the notes after them."], "the_film's_bulk": {"lattice": "stress-free", "atoms_in_its_cell": 4, "that_cell's_r²SCAN+rVV10_edges_A": [3.101, 3.101, 4.968], "angles_deg": [90.0, 90.0, 120.0], "gaps_eV": {"r²SCAN+rVV10": 4.93, "PBEsol": 4.22, "LDA": 4.32, "RPBE": 4.34, "TASK": 6.01, "HSE06": 5.67}, "the_polar_phase's_r²SCAN+rVV10_polarisation_across_the_film_uC_per_cm2": 135.2, "its_PBEsol_optical_permittivity": 4.7}, "the_electrodes": {"crystal": "fcc Ag", "face": "Ag(001)", "r²SCAN+rVV10_bulk_a_b_c_A": [4.084, 4.084, 4.084], "principal_strains_to_fit_the_film_percent": [-6.1, -7.0], "atomic_planes": 5, "atoms_in_its_first_plane": {"Ag": 8}}, "on_switching": {"about": "The downward state is the upward one inverted. Each polarity has its own lowest interfaces, so these include any change in their bonding or registry, which a real electrode may not follow. The effective screening length is ε₀ times the barrier's change over the displacement field's, and is negative where that bonding outweighs the imperfect screening.", "either_electrode": {"electron_barrier_with_the_polarisation_pointing_away_less_towards_it_eV": {"r²SCAN+rVV10": 1.5, "PBEsol": 1.37, "LDA": 1.38, "RPBE": 1.4, "TASK": 1.71, "the_methods_agree_in_sign": "yes", "PBEsol_on_a_finer_k-mesh": 1.4}, "r²SCAN+rVV10_effective_screening_length_A": 0.052}}, "polarised_upwards": {"outcome": "It stays polar, with 97% of the bulk's polarisation across its middle.", "between_the_outermost_cation_planes_A": 17.37, "barriers_at_the_bottom_and_top_eV": {"HSE06's edges on r²SCAN+rVV10's line-up": {"for_electrons": [4.08, 2.58], "for_holes": [1.55, 3.05]}, "r²SCAN+rVV10": {"for_electrons": [3.99, 2.48], "for_holes": [0.9, 2.4]}, "PBEsol": {"for_electrons": [3.42, 2.05], "for_holes": [0.76, 2.13]}, "LDA": {"for_electrons": [3.53, 2.14], "for_holes": [0.75, 2.14]}, "RPBE": {"for_electrons": [3.51, 2.11], "for_holes": [0.79, 2.19]}, "TASK": {"for_electrons": [4.93, 3.22], "for_holes": [1.04, 2.74]}, "PBEsol_on_a_finer_k-mesh": {"for_electrons": [3.49, 2.09], "for_holes": [0.68, 2.09]}}, "upward_field_in_the_film_MV_per_cm": {"r²SCAN+rVV10": -8.7, "PBEsol": -7.9, "LDA": -8.0, "RPBE": -8.0, "TASK": -9.8}, "r²SCAN+rVV10_in_the_middle": {"upward_polarisation_of_its_structure_at_no_field_uC_per_cm2": 130.8, "upward_displacement_field_uC_per_cm2": 127.2, "strain_across_the_film_percent": -0.4}, "r²SCAN+rVV10_cation_planes_from_the_bottom": {"height_A": [0.0, 2.48, 4.95, 7.43, 9.9, 12.37, 14.85, 17.37], "cations'_offset_above_their_layer's_anions_A": [0.53, 0.56, 0.56, 0.56, 0.56, 0.56, 0.56, 0.61], "that_offset_in_the_bulk_A": [0.59, 0.59, 0.59, 0.59, 0.59, 0.59, 0.59, 0.59], "states_at_the_Fermi_level_per_eV_and_cation": [0.003, 0.0012, 9.2e-05, 1e-05, 6.6e-05, 0.00026, 0.0051, 0.032], "cations'_mean_Bader_charge_e": [2.39, 2.4, 2.4, 2.4, 2.4, 2.4, 2.4, 2.22]}, "r²SCAN+rVV10_interfaces": {"bottom": {"outermost_cations_to_the_electrode's_first_plane_A": 2.66, "that_plane's_buckling_A": 0.27, "outermost_non-metals'_heights_beyond_those_cations_A": {"N": [0.48, 0.49, 0.52, 0.53, 0.54, 0.57, 0.58]}, "contacts_from_the_film_to_the_electrode": [{"pair": "N–Ag", "per_nm2": 13.7, "shortest_and_mean_A": [2.18, 2.3]}, {"pair": "Al–Ag", "per_nm2": 18.9, "shortest_and_mean_A": [2.87, 3.01]}], "Bader_charge_of_the_electrode's_nearer_half_e_per_nm2": 2.67, "outermost_non-metals'_mean_Bader_charges_e": {"N": -2.09}, "search": "PET-MAD relaxed 192 structures, and DFT tried 2. In J/m² over the chosen one they had 0.00, 0.26 in r²SCAN+rVV10, roughly, and 0.00, 0.10 on PET-MAD."}, "top": {"outermost_cations_to_the_electrode's_first_plane_A": 2.38, "that_plane's_buckling_A": 0.19, "outermost_non-metals'_heights_beyond_those_cations_A": {"N": [-0.63, -0.61, -0.61, -0.61, -0.6, -0.59, -0.59]}, "contacts_from_the_film_to_the_electrode": [{"pair": "Al–Ag", "per_nm2": 29.2, "shortest_and_mean_A": [2.66, 2.89]}], "Bader_charge_of_the_electrode's_nearer_half_e_per_nm2": -4.41, "outermost_non-metals'_mean_Bader_charges_e": {"N": -2.39}, "search": "PET-MAD relaxed 192 structures, and DFT tried 3. In J/m² over the chosen one they had 0.00, 0.16, 0.15 in r²SCAN+rVV10, roughly, and 0.00, 0.01, 0.04 on PET-MAD."}}, "r²SCAN+rVV10_structure": {"formula": "N56Al56Ag40", "cell_A": [[0.0, 5.371, 0.0], [-10.852, 2.685, 0.0], [-1.073, -0.273, 31.585]], "only_these_atoms_are_printed": "those from 0.7 Å inside the outermost cations' planes to 3.7 Å outside", "atoms_x_y_z_A": "Ag -5.92 4.86 -2.77; Ag -8.58 5.71 -2.75; Ag -0.44 3.63 -2.75; Ag -3.20 4.13 -2.75; Ag -1.34 0.98 -2.62; Ag -9.43 3.10 -2.59; Ag -4.03 1.51 -2.57; Ag -6.68 2.29 -2.50; N -6.42 3.72 -0.58; N -7.97 6.41 -0.57; N -3.32 3.73 -0.54; N -0.23 3.72 -0.53; N -4.87 6.41 -0.52; N -9.52 3.71 -0.49; N -1.77 1.04 -0.48; Al -6.43 5.51 -0.02; Al -9.53 5.51 -0.01; Al -4.87 2.85 -0.01; Al -1.77 2.83 -0.01; Al -7.97 2.83 0.01; Al -3.32 5.51 0.01; Al -0.22 0.13 0.02; N -4.87 2.82 16.75; N -6.42 5.51 16.76; N -3.32 5.53 16.76; N -7.97 2.81 16.77; N -1.76 2.84 16.77; N -9.52 5.51 16.78; N -0.22 0.15 16.78; Al -6.42 3.72 17.34; Al -3.32 3.74 17.34; Al -9.51 3.71 17.37; Al -1.78 1.05 17.37; Al -4.88 6.41 17.37; Al -7.97 6.40 17.41; Al -0.21 3.73 17.41; Ag -1.88 2.98 19.65; Ag -4.60 3.68 19.70; Ag -10.02 5.04 19.71; Ag -7.32 4.40 19.74; Ag -6.41 6.93 19.78; Ag -9.11 7.58 19.81; Ag -3.69 6.21 19.82; Ag -0.97 5.52 19.84"}}, "notes_on_the_results": {"doubts": ["In this stack, the bottom electrode's planes 1, 2 and 3, counted from the film, rearranged, with atoms up to 0.8 Å (rms) from its crystal's sites.", "In this stack, the top electrode's planes 1, 2 and 3, counted from the film, rearranged, with atoms up to 0.9 Å (rms) from its crystal's sites."]}, "run_times": ["r²SCAN+rVV10 relaxation of the film's bulk crystal in VASP (4 atoms): 126 s on 32 vCPUs (AMD EPYC).", "r²SCAN+rVV10, PBEsol, LDA, RPBE, TASK band edges of the film's bulk crystal in VASP (4 atoms): 22 s on 32 vCPUs (AMD EPYC).", "HSE06 band edges of the film's bulk crystal in VASP (4 atoms): 49 s on 32 vCPUs (AMD EPYC).", "r²SCAN+rVV10 Berry phases and PBEsol optical permittivity of the film's bulk crystal in VASP (4 atoms): 206 s on 32 vCPUs (Intel Xeon).", "r²SCAN+rVV10 relaxation of an electrode's bulk crystal in VASP (4 atoms): 285 s on 16 vCPUs (AMD EPYC).", "search for an interface's structure with the learned potential PET-MAD, 2 runs (96 atoms): 540 to 602 s each on 32 vCPUs (AMD EPYC, Intel Xeon).", "first relaxation of a capacitor with the learned potential PET-MAD, 5 runs (124 to 152 atoms): 25 to 48 s each on 8 vCPUs (AMD EPYC, Intel Xeon).", "r²SCAN+rVV10 relaxation of a capacitor in VASP, with steps from PET-MAD, 5 runs (124 to 152 atoms): 1,024 to 4,674 s each on 32 vCPUs (AMD EPYC, Intel Xeon).", "r²SCAN+rVV10 single point of a capacitor in VASP, with Bader charges by critic2 (152 atoms): 1,400 s on 32 vCPUs (Intel Xeon).", "PBEsol, LDA, RPBE single points of a capacitor in VASP (152 atoms): 794 s on 32 vCPUs (AMD EPYC).", "PBEsol single point of a capacitor in VASP (152 atoms): 835 s on 32 vCPUs (AMD EPYC).", "r²SCAN+rVV10 single point of a capacitor with spin in VASP (152 atoms): 1,328 s on 32 vCPUs (AMD EPYC).", "TASK single point of a capacitor in VASP (152 atoms): 762 s on 32 vCPUs (AMD EPYC).", "r²SCAN+rVV10 band edges and Berry phase of a crystal that repeats the film's middle in VASP (4 atoms): 112 s on 32 vCPUs (AMD EPYC)."]}